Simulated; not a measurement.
{"material": "amorphous SiO₂/largely crystalline HfO₂ with an oxide layer of Bi, at 10.9×10¹⁴ cations/cm²", "family": "thinner and thicker dipole layers between amorphous silica and largely crystalline hafnia", "design": {"dopant": "Bi", "codopant": null, "share": 50, "cations": 12}, "added_cations_1e14_per_cm2": {"Bi": 10.88}, "method": "Learned potentials made this structure. NEP89 quenched the two films, and PET-MAD relaxed them, and then, with every mass set to 25 u, melted the middle of the stack at 5000 K, held it at 3200 K for 4.5 ps, cooled it to 1400 K in 9 ps and then to 100 K, and relaxed it. r²SCAN at 500 eV (PAW, Γ point, dipole correction) then relaxed it for up to 12 steps, towards 0.12 eV/Å. Atoms tagged 0 stayed where the potentials put them, and those tagged 2 moved as one body. The undoped stacks' and crystalline oxides' values were calculated beforehand in the DFT code, with the same PAW files. A threshold shift is the vacuum step of a blank, which is the same stack with a layer of HfO₂, less this stack's. The blank's layer has as many cations as this one. What HSE06 adds to the blank is taken from a blank with eight. No cell was tested for whether bonds still join the silica to the hafnia.", "check_against_measurements": "At this dose the method failed its check. With La, Al and Y, mean shifts from the blank were 0.37 V off, where predicting no shift gives 0.29, though the three came out in the measured order. From the stack with no layer, which wasn't the check's zero, they were 0.20 V off. The measured values were interpolated or scaled from other doses, and the other elements and quantities are unchecked at this one. No measured shift was compared for Bi.", "limits": "There is no silicon channel, gate metal or fixed charge, and the layer was put at the interface by hand. The potentials have no explicit long-range electrostatics. PET-MAD's energies favour large dipoles more than r²SCAN's do, so it probably exaggerates differences between layers. The slab's free faces can set its gap. The melt's height is fixed by an assumed volume for each oxide, which the added thickness mostly repeats.", "note": "This is one small glass. Its step scatters from glass to glass by 0.6 to 1.2 V, depending on the layer, so only the mean of many is a prediction. A state's shares are as the DFT code divides it among the atoms, and another division would give other shares.", "zero_of_the_shifts": "The blank only adds HfO₂ to HfO₂, which should shift nothing, yet its vacuum step lies 0.41 ± 0.05 V from that of the stack with no layer, for an unknown cause. So the zero of these shifts is unsure by about that much, and those from the blank were mostly more negative than the measured ones.", "threshold_shift_of_all_cells_V": {"mean": -0.987, "standard_error": 0.062, "cells": 127, "mean_from_the_stack_with_no_layer": -0.577}, "r2SCAN": {"vacuum_step_hafnia_less_silica_eV": -0.876, "slab_gap_eV": 3.26, "highest_filled_state_shares": {"Si": 0.0, "O": 0.78, "Hf": 0.05, "Bi": 0.17}, "lowest_empty_state_shares": {"Si": 0.01, "O": 0.45, "Hf": 0.03, "Bi": 0.52}, "threshold_shift_V": 0.171, "largest_force_left_eV_per_angstrom": 0.087, "dopants": {"Bi": {"effective_coordination_number": 4.1, "oxygen_bond_angstrom": 2.216, "share_of_its_oxygens_on_Si": 0.31, "share_of_its_oxygens_on_Hf": 0.6}}, "Si_O_Si_bridges": 42, "oxygens_on_one_Si": 12, "O_O_bonds": 0}, "structure_from_the_learned_potentials": {"cell_angstrom": [10.5, 10.5, 31.0], "elements": "Si Si O O Si O Si O O O O O Si O O O Si O O O O Si O O Si O O O O O Si O O O O O O Si O O Si O O O Si O O O O O O Si O Si O O O Si O Si Si O Si Si Si Si Si O Si O Si O O O O Hf O Hf O O Hf O O Hf Hf Hf O Hf Hf O Hf O O O O O O O O Hf Hf O O O Hf Hf O Hf O O O O O Hf O O Hf Hf O O O Hf O O O O O Hf O O O Hf Hf O O O O Hf Hf Hf O O O O Bi Bi Bi Bi Bi O O O O O Bi Bi O O Bi O O Bi O O O O O O Bi O O O Bi Bi", "tags": "111011001010100101001111001110011000111011100111001000000111101000000110222122221111121121111222212122212212221121122211112111211122212211212121111111111111111111111111111111", "positions_angstrom": [[8.013, 6.647, 12.906], [0.658, 3.852, 11.975], [9.607, 7.916, 9.806], [8.092, 8.083, 7.706], [0.183, 2.735, 9.084], [1.555, 8.091, 18.772], [3.524, 4.917, 7.731], [3.116, 3.634, 6.787], [3.745, 5.965, 11.257], [4.098, 6.416, 5.24], [4.307, 3.263, 11.302], [0.769, 2.7, 5.81], [2.183, 9.27, 12.251], [2.774, 8.664, 6.21], [2.64, 6.227, 7.372], [7.418, 1.225, 9.723], [5.498, 5.743, 5.872], [0.527, 3.804, 10.296], [1.29, 6.825, 5.284], [4.812, 10.078, 5.804], [5.445, 4.919, 12.912], [4.878, 4.801, 11.418], [1.27, 9.655, 9.244], [3.192, 9.566, 10.981], [6.309, 0.128, 5.998], [5.06, 5.32, 7.378], [2.458, 5.202, 15.618], [1.364, 5.32, 12.232], [3.39, 4.174, 9.186], [6.863, 2.955, 7.441], [2.055, 2.389, 6.767], [5.11, 2.137, 9.012], [0.652, 9.222, 11.663], [10.346, 6.828, 7.625], [1.585, 2.335, 8.325], [8.13, 5.674, 8.719], [5.524, 5.586, 15.662], [8.512, 1.929, 10.657], [6.059, 3.612, 17.792], [6.619, 6.899, 5.816], [0.572, 8.495, 10.192], [9.944, 1.579, 9.952], [8.106, 5.924, 11.442], [3.594, 10.123, 8.239], [2.75, 7.057, 5.979], [8.177, 3.539, 10.419], [5.992, 5.008, 10.247], [2.341, 10.28, 13.474], [6.418, 1.572, 5.239], [9.166, 7.465, 5.384], [6.636, 7.546, 13.039], [3.431, 10.082, 6.632], [10.021, 4.987, 5.873], [7.791, 7.989, 6.098], [2.642, 0.963, 6.269], [6.151, 4.342, 5.264], [6.517, 0.387, 7.583], [2.248, 6.488, 11.579], [8.334, 1.478, 12.171], [2.739, 10.341, 9.601], [3.867, 2.711, 9.824], [9.66, 3.036, 7.794], [7.614, 5.039, 10.179], [9.029, 7.041, 8.545], [10.364, 6.546, 6.014], [6.956, 3.012, 5.808], [6.589, 1.735, 8.468], [8.534, 3.008, 5.412], [9.867, 3.431, 6.219], [9.818, 3.807, 12.863], [1.476, 9.384, 17.81], [7.341, 9.453, 5.545], [6.199, 7.469, 25.755], [8.591, 9.218, 23.748], [3.391, 0.468, 25.703], [0.493, 0.717, 20.473], [5.87, 2.219, 23.944], [10.008, 0.465, 24.233], [6.198, 0.469, 25.756], [3.342, 9.22, 23.746], [0.35, 4.013, 19.96], [0.331, 9.197, 16.707], [5.08, 0.868, 17.016], [3.36, 2.122, 21.601], [4.844, 9.222, 16.677], [7.342, 9.218, 25.333], [9.979, 6.114, 16.007], [8.336, 2.314, 21.598], [4.757, 7.469, 24.229], [6.383, 8.411, 17.568], [0.594, 7.337, 20.412], [2.366, 2.101, 15.601], [4.319, 9.225, 19.866], [5.87, 5.718, 23.943], [3.341, 2.22, 23.746], [0.949, 0.465, 25.759], [3.341, 5.722, 23.746], [9.766, 5.818, 19.96], [8.639, 3.97, 25.707], [8.359, 5.677, 21.526], [2.094, 5.716, 25.334], [6.198, 3.97, 25.757], [0.619, 9.217, 23.946], [7.342, 7.462, 21.693], [7.344, 5.718, 25.334], [2.094, 2.216, 25.333], [1.635, 2.689, 12.542], [7.343, 2.218, 25.334], [0.949, 3.967, 25.761], [3.39, 3.968, 25.702], [2.127, 7.661, 21.621], [7.216, 5.575, 19.72], [8.591, 2.22, 23.749], [3.43, 9.211, 21.609], [10.147, 9.258, 20.282], [3.391, 7.469, 25.705], [10.006, 7.466, 24.234], [4.758, 3.97, 24.229], [4.598, 0.481, 22.067], [9.745, 4.006, 21.981], [7.124, 4.012, 21.73], [3.378, 5.812, 21.596], [0.619, 5.716, 23.947], [9.716, 2.246, 20.041], [6.996, 1.336, 14.833], [4.605, 7.452, 22.058], [0.618, 2.217, 23.948], [5.975, 3.953, 19.832], [0.851, 3.965, 18.024], [7.499, 9.217, 19.836], [0.95, 7.466, 25.758], [2.095, 9.215, 25.332], [10.007, 3.966, 24.234], [9.824, 7.416, 22.088], [8.64, 7.469, 25.708], [8.64, 0.467, 25.706], [7.342, 0.459, 21.747], [8.54, 9.208, 21.611], [4.758, 0.47, 24.23], [6.842, 1.98, 16.764], [5.869, 9.219, 23.943], [9.794, 0.546, 22.127], [8.591, 5.721, 23.748], [8.11, 3.464, 15.849], [5.999, 0.482, 20.039], [7.709, 5.492, 16.303], [3.11, 1.761, 13.641], [7.834, 3.198, 13.529], [5.958, 7.457, 19.972], [1.558, 7.179, 10.29], [1.181, 0.312, 18.602], [3.79, 7.561, 16.489], [7.18, 2.32, 19.891], [7.919, 0.627, 17.624], [3.875, 5.597, 17.095], [4.857, 6.756, 13.977], [4.519, 5.502, 19.985], [7.923, 5.56, 14.129], [10.45, 7.908, 14.904], [9.241, 7.644, 13.084], [1.697, 5.413, 20.593], [3.039, 1.582, 17.563], [2.132, 0.267, 21.509], [1.671, 2.581, 20.625], [2.464, 7.7, 12.698], [2.897, 9.942, 17.126], [2.924, 1.401, 10.112], [5.456, 9.23, 14.819], [0.658, 4.198, 15.935], [4.135, 3.963, 22.133], [8.493, 8.852, 15.431], [4.47, 2.377, 19.974], [8.47, 9.13, 17.737], [7.3, 9.798, 13.901]]}, "structure_after_r2SCAN": {"cell_angstrom": [10.5, 10.5, 31.0], "elements": "Si Si O O Si O Si O O O O O Si O O O Si O O O O Si O O Si O O O O O Si O O O O O O Si O O Si O O O Si O O O O O O Si O Si O O O Si O Si Si O Si Si Si Si Si O Si O Si O O O O Hf O Hf O O Hf O O Hf Hf Hf O Hf Hf O Hf O O O O O O O O Hf Hf O O O Hf Hf O Hf O O O O O Hf O O Hf Hf O O O Hf O O O O O Hf O O O Hf Hf O O O O Hf Hf Hf O O O O Bi Bi Bi Bi Bi O O O O O Bi Bi O O Bi O O Bi O O O O O O Bi O O O Bi Bi", "tags": "111011001010100101001111001110011000111011100111001000000111101000000110222122221111121121111222212122212212221121122211112111211122212211212121111111111111111111111111111111", "positions_angstrom": [[8.194, 6.745, 12.851], [0.811, 3.868, 11.917], [9.628, 7.945, 9.787], [8.092, 8.083, 7.706], [0.197, 2.749, 9.073], [2.242, 8.421, 18.396], [3.524, 4.917, 7.731], [3.116, 3.634, 6.787], [3.845, 6.055, 11.074], [4.098, 6.416, 5.24], [4.334, 3.337, 11.3], [0.769, 2.7, 5.81], [2.292, 9.294, 12.204], [2.774, 8.664, 6.21], [2.64, 6.227, 7.372], [7.446, 1.259, 9.715], [5.498, 5.743, 5.872], [0.587, 3.824, 10.256], [1.29, 6.825, 5.284], [4.812, 10.078, 5.804], [5.449, 5.062, 12.889], [4.924, 4.88, 11.393], [1.274, 9.695, 9.237], [3.272, 9.581, 10.916], [6.309, 0.128, 5.998], [5.06, 5.32, 7.378], [2.783, 5.726, 15.394], [1.576, 5.303, 12.169], [3.388, 4.179, 9.177], [6.863, 2.955, 7.441], [2.055, 2.389, 6.767], [5.122, 2.143, 9.029], [0.746, 9.263, 11.65], [10.346, 6.828, 7.625], [1.585, 2.335, 8.325], [8.13, 5.674, 8.719], [5.756, 5.717, 15.636], [8.563, 1.955, 10.63], [6.796, 3.997, 17.618], [6.619, 6.899, 5.816], [0.594, 8.521, 10.188], [9.986, 1.577, 9.929], [8.169, 5.946, 11.415], [3.594, 10.123, 8.239], [2.75, 7.057, 5.979], [8.272, 3.563, 10.394], [6.058, 4.977, 10.235], [2.488, 10.307, 13.414], [6.418, 1.572, 5.239], [9.166, 7.465, 5.384], [6.877, 7.712, 12.992], [3.431, 10.082, 6.632], [10.021, 4.987, 5.873], [7.791, 7.989, 6.098], [2.642, 0.963, 6.269], [6.151, 4.342, 5.264], [6.517, 0.387, 7.583], [2.362, 6.526, 11.496], [8.439, 1.549, 12.152], [2.745, 10.377, 9.587], [3.888, 2.745, 9.835], [9.66, 3.036, 7.794], [7.668, 5.044, 10.183], [9.029, 7.041, 8.545], [10.364, 6.546, 6.014], [6.956, 3.012, 5.808], [6.589, 1.735, 8.468], [8.534, 3.008, 5.412], [9.867, 3.431, 6.219], [9.996, 3.919, 12.83], [2.076, 9.723, 17.44], [7.341, 9.453, 5.545], [7.017, 7.832, 25.441], [9.409, 9.581, 23.434], [4.209, 0.832, 25.389], [1.245, 1.077, 20.165], [6.688, 2.582, 23.63], [10.826, 0.828, 23.919], [7.016, 0.833, 25.442], [4.16, 9.583, 23.432], [1.089, 4.373, 19.69], [0.906, 9.499, 16.381], [5.72, 1.182, 16.955], [4.115, 2.468, 21.292], [5.436, 9.551, 16.567], [8.161, 9.581, 25.019], [10.34, 6.349, 15.872], [9.111, 2.653, 21.304], [5.575, 7.832, 23.915], [7.049, 8.69, 17.315], [1.347, 7.689, 20.087], [2.919, 2.41, 15.358], [5.021, 9.558, 19.49], [6.688, 6.081, 23.629], [4.159, 2.583, 23.432], [1.767, 0.829, 25.445], [4.159, 6.085, 23.432], [10.51, 6.178, 19.665], [9.457, 4.333, 25.393], [9.137, 6.042, 21.252], [2.913, 6.079, 25.02], [7.016, 4.333, 25.443], [1.438, 9.581, 23.632], [8.131, 7.804, 21.445], [8.162, 6.081, 25.02], [2.912, 2.58, 25.02], [1.735, 2.666, 12.477], [8.162, 2.581, 25.02], [1.767, 4.33, 25.448], [4.208, 4.332, 25.388], [2.906, 8.03, 21.266], [7.94, 5.903, 19.472], [9.409, 2.583, 23.435], [4.21, 9.568, 21.282], [10.901, 9.607, 19.986], [4.209, 7.832, 25.391], [10.825, 7.83, 23.92], [5.576, 4.333, 23.915], [5.382, 0.83, 21.75], [10.538, 4.366, 21.675], [7.905, 4.358, 21.49], [4.136, 6.189, 21.288], [1.437, 6.08, 23.633], [10.46, 2.602, 19.735], [7.567, 1.504, 14.793], [5.378, 7.817, 21.747], [1.436, 2.58, 23.635], [6.662, 4.302, 19.708], [1.509, 4.322, 17.74], [8.235, 9.531, 19.586], [1.769, 7.83, 25.444], [2.914, 9.579, 25.019], [10.825, 4.33, 23.92], [10.628, 7.767, 21.781], [9.458, 7.832, 25.394], [9.458, 0.83, 25.392], [8.137, 0.807, 21.474], [9.317, 9.548, 21.322], [5.576, 0.833, 23.917], [7.5, 2.21, 16.69], [6.687, 9.583, 23.629], [10.593, 0.912, 21.817], [9.409, 6.084, 23.435], [8.604, 3.696, 15.682], [6.765, 0.809, 19.773], [7.903, 5.639, 16.315], [3.351, 1.769, 13.41], [8.056, 3.397, 13.497], [6.733, 7.808, 19.666], [1.574, 7.204, 10.257], [1.795, 0.65, 18.256], [4.385, 7.883, 16.355], [7.9, 2.68, 19.62], [8.646, 0.88, 17.477], [4.073, 5.978, 17.031], [5.091, 6.93, 13.963], [5.227, 5.89, 19.646], [8.056, 5.692, 14.082], [10.812, 8.044, 14.647], [9.525, 7.607, 12.932], [2.463, 5.778, 20.266], [3.615, 1.928, 17.299], [2.921, 0.619, 21.144], [2.422, 2.936, 20.323], [2.586, 7.721, 12.624], [3.477, 10.314, 16.764], [2.947, 1.432, 10.117], [5.861, 9.657, 14.691], [1.057, 4.558, 15.682], [4.996, 4.328, 21.765], [8.988, 9.144, 15.204], [5.196, 2.707, 19.671], [9.155, 9.364, 17.447], [7.707, 10.052, 13.715]]}, "run_times": ["melt and quench of 2 cells with the learned potential PET-MAD, 64 runs (174 atoms): 2,103 to 5,799 s each on 4 vCPUs (AMD EPYC, Intel Xeon).", "r²SCAN relaxation, 127 runs (174 atoms): 125 to 728 s each on 16 vCPUs (AMD EPYC, Intel Xeon).", "HSE06 single point, 4 runs (174 atoms): 515 to 901 s each on 16 vCPUs (AMD EPYC)."]}